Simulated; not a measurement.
{"formula": "LiSr3RuO6", "space_group": "R-3c", "property": "lattice thermal conductivity", "of": {"temperature_K": 300}, "method": {"name": "the phonons' Boltzmann equation with three-phonon, four-phonon and isotope scattering but none by spins, and wave-like tunnelling between branches, on forces from r²SCAN", "program": "The DFT code, phono3py 4.13 and FourPhonon 1.3, with our own scripts for the force constants", "known_error": "In our test of r²SCAN near 300 K on 7 crystals with such strongly damped phonons, it was typically a factor of 1.4 from the measured value, and mostly too low. None of those was a metal or a magnet, or held hydrogen."}, "notes": ["The crystal is taken as perfectly ordered, and any mixing of its elements on one kind of site, as in a solid solution, would usually lower the conductivity, and greatly if their masses differ widely.", "The conductivity is a mean over directions, for the perfect lattice as it is at 0 K, whether or not that survives to this temperature.", "The force constants were fitted to the forces in 64 randomly displaced supercells, with Born charges found by perturbation theory with PBEsol+U, on the crystal as relaxed in that, with a U of 3.5 eV on Ru.", "The forces are those of the antiferromagnetic state that was calculated, at 0 K. Heat that the spins carry is left out, and so is their scattering of phonons. That scattering would lower the lattice's part, above all where the spins are disordered. In our test at 300 K, MnF₂, MnO and MnTe, and NiO and Fe₂O₃ with a U, came out at 0.7 to 1.4 times their measured conductivities, but Cr₂O₃ at 3.4 times.", "The strongest bonds set the cubic forces' share, which says little of a loosely held atom.", "The carriers' medians are weighted by the heat that each mode carries, and that of the free path needn't be the product of the other two. These medians follow whichever modes still carry the heat, so more scattering can raise them.", "Branches are counted from the lowest at each wavevector.", "The phonons' mesh has 375 wavevectors, and a listed mode's share of the heat is that of all its equivalent wavevectors together. The modes nearest Γ also stand for the longer waves that the mesh misses, so their shares, and those of the lowest frequencies, depend on the mesh.", "Tunnelling between branches is in the conductivity, and is left out of the shares of the heat and of the medians.", "The heat capacity and the diffusivity too are the vibrations' alone.", "Wavevectors q are in the reciprocal axes of the conventional cell.", "The remaining notes are on the crystal's structure and ground state.", "r²SCAN can choose the wrong magnetic order, or give one to a crystal that really has none."], "caution": "Some of these results are doubtful; see the notes after them.", "structure": {"cell": {"a": 9.643, "c": 11.088}, "sites": [["Li", "6a", 0, 0, 0.25], ["Sr", "18e", 0.3587, 0, 0.25], ["Ru", "6b", 0, 0, 0], ["O", "36f", 0.0216, 0.1739, 0.395]], "relaxed_in": "r²SCAN", "starting_structure": "a calculated one from the Materials Project"}, "values": {"conductivity_W_per_m_K": 3.2, "conductivity_by_axis_W_per_m_K": {"a": 3.1, "b": 3.1, "c": 3.4}, "isotopically_pure_conductivity_W_per_m_K": 3.2, "conductivity_in_100_nm_grains_W_per_m_K": 2.5, "conductivity_by_axis_within_one_100_nm_grain_W_per_m_K": {"a": 2.4, "b": 2.4, "c": 2.7}, "frequency_below_which_heat_is_carried_in_100_nm_grains_cm-1": {"50%": 72, "90%": 236}, "percent_of_heat_by_the_lowest_three_branches_in_100_nm_grains": 70, "lattice_thermal_diffusivity_mm2_per_s": 1.3, "isochoric_heat_capacity_MJ_per_m3_K": 2.53, "heat_carriers": {"median_free_path_nm": 22, "median_speed_km_per_s": 3.1, "median_lifetime_ps": 5.8, "percent_of_heat_capacity_that_carries_half_the_heat": 0.61}, "frequency_below_which_heat_is_carried_cm-1": {"50%": 57, "90%": 167}, "percent_of_heat_by_frequency_cm-1": {"0 to 50": 40, "50 to 100": 40, "100 to 150": 9, "150 to 200": 3, "200 to 250": 2, "250 to 300": 1, "300 to 350": 1, "over 350": 4}, "percent_of_heat_by_branch": {"1": 19, "2": 29, "3": 30, "4": 3, "5": 1, "6": 1, "7 to 66": 18}, "modes_that_carry_the_most_heat": [{"branch": 3, "at": "q = (1/5, 0, 0)", "equivalent_wavevectors": 6, "frequency_cm-1": 49, "speed_km_per_s": 6.0, "lifetime_ps": 14, "percent_of_heat": 8.5}, {"branch": 2, "at": "q = (1/5, 0, 0)", "equivalent_wavevectors": 6, "frequency_cm-1": 27, "speed_km_per_s": 3.4, "lifetime_ps": 25, "percent_of_heat": 4.7}, {"branch": 3, "at": "q = (0, 1/5, 1/5)", "equivalent_wavevectors": 6, "frequency_cm-1": 58, "speed_km_per_s": 5.5, "lifetime_ps": 8.8, "percent_of_heat": 3.5}, {"branch": 3, "at": "q = (0, 0, 1/5)", "equivalent_wavevectors": 2, "frequency_cm-1": 35, "speed_km_per_s": 5.7, "lifetime_ps": 25, "percent_of_heat": 3.3}, {"branch": 2, "at": "q = (1/5, 0, 1/5)", "equivalent_wavevectors": 6, "frequency_cm-1": 35, "speed_km_per_s": 3.5, "lifetime_ps": 20, "percent_of_heat": 3.2}, {"branch": 2, "at": "q = (0, 1/5, 1/5)", "equivalent_wavevectors": 6, "frequency_cm-1": 35, "speed_km_per_s": 3.5, "lifetime_ps": 19, "percent_of_heat": 3.0}, {"branch": 1, "at": "q = (1/5, 0, 0)", "equivalent_wavevectors": 6, "frequency_cm-1": 24, "speed_km_per_s": 2.8, "lifetime_ps": 21, "percent_of_heat": 2.7}, {"branch": 3, "at": "q = (1/5, 0, 1/5)", "equivalent_wavevectors": 6, "frequency_cm-1": 55, "speed_km_per_s": 5.3, "lifetime_ps": 6.5, "percent_of_heat": 2.3}], "heat_capacity_weighted_anharmonic_linewidth_percent_of_frequency": 4.5, "that_linewidth_without_four_phonon_scattering_percent": 2.8, "cubic_forces_at_classical_thermal_displacements_percent_of_harmonic": 16, "four_phonon_percent_of_heat_carrying_phonons_scattering": 13, "tunnelling_percent_of_conductivity": 15}, "ground_state": {"method": "r²SCAN", "program": "dft", "energy_above_hull_meV_per_atom": 0, "magnetic_order": "antiferromagnetic"}, "notes_on_the_results": {"notes": ["The conductivity would be 16% higher without four-phonon scattering, and unchanged in the relaxation-time approximation.", "Our own correction for the longest sound waves, which phono3py's mesh samples poorly, gives 13% of the conductivity.", "The grains' walls are taken to scatter every phonon. The conductivity in grains includes 0.49 W/(m K) of tunnelling, which was calculated again with the walls' scattering added to the modes' widths. The values by axis within one grain include tunnelling.", "Tunnelling isn't calculated again for the mean values without four-phonon scattering and with one isotope of each element, but is held at 0.49 W/(m K).", "By the fitted force constants, the lowest optical mode at Γ is 111 cm⁻¹, with 79% of its kinetic energy on Sr and 15% on Ru; and the lowest mode of the waves that double the cell, at q = (0, 1/2, 1), is 72 cm⁻¹, moving the atoms mostly along c, with 72% of its kinetic energy on Sr and 28% on O. A mode can be low because its atoms are heavy, so these shares needn't show which atom is held most loosely.", "At 300 K its phonons are strongly damped. Heat then also shifts their frequencies, which is left out, and can change the value by a third or more.", "A separate calculation of its harmonic spectrum, by frozen waves, found no imaginary mode at its own wavevectors.", "The remaining notes are on the crystal's structure and ground state.", "Without a U, the gap in r²SCAN of a compound with moments on an open d shell can be several times too narrow.", "The ground state leaves out spin–orbit coupling, which is strong on Ru, and can change or remove the moments, and with them the order and any gap."]}, "run_times": {"this_property": ["Drawing of randomly displaced supercells: 2 s on 4 vCPUs (AMD EPYC).", "r²SCAN single point, 68 runs (spin-polarised): from 16 s (66 atoms, 2×2×2 k-mesh) to 76 s (110 atoms, 12 k-points) on 16 vCPUs, summing to 42 min.", "PBEsol+U single point (22 atoms, 32 k-points, spin-polarised): 12 s on 4 vCPUs (Intel Xeon).", "PBEsol+U single point (22 atoms, 128 k-points, spin-polarised): 11 s on 16 vCPUs (AMD EPYC).", "PBEsol+U relaxation (22 atoms, 32 k-points, spin-polarised, 6 steps): 11 s on 16 vCPUs (AMD EPYC).", "PBEsol+U single point with band energies, 3 runs (22 atoms, 128 k-points, spin-polarised): from 15 s (bands at 38 k-points) to 22 s (bands at 67 k-points) on 16 vCPUs (AMD EPYC), summing to 56 s.", "PBEsol+U DFPT permittivity and Born charges with their ground state (22 atoms, 54 k-points, further k-points of its own for the field's response, spin-polarised): 65 s on 16 vCPUs (AMD EPYC).", "phono3py and FourPhonon, phonon Boltzmann transport with three-phonon scattering and randomly sampled four-phonon processes, after a fit of force constants to given forces (22 atoms, 375 three-phonon q-points): 6.0 min on 16 vCPUs (Intel Xeon).", "Together these used 14 vCPU-hours."]}}